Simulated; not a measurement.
{"formula": "CuAlSiSe4", "space_group": "I-4", "property": "spin–orbit splittings at the band edges", "method": {"name": "r²SCAN with spin–orbit coupling", "program": "dft", "known_error": "In our tests on 11 semiconductors with no atom heavier than tellurium, r²SCAN's split-off energies were typically 5% under the measured ones (in Carrier and Wei, arXiv:cond-mat/0403409), while its gaps are usually too narrow, and its spin splittings have had only one test against measurement (Sakano et al., arXiv:1205.3005)."}, "notes": ["The bands, and so the gap, were made self-consistent with spin–orbit coupling, with no atom moved.", "Coordinates of k are in the reciprocal axes of the conventional cell.", "The remaining notes are on the crystal's structure and ground state.", "r²SCAN puts Cu's and Ag's filled d levels too high, so such a compound's gap is typically 0.6 to 1.1 eV too narrow, and can close."], "values": {"r²SCAN_gap_without_the_coupling_eV": 2.37, "r²SCAN_gap_with_the_coupling_eV": 2.35, "valence_top_at": "Γ", "conduction_bottom_at": "near k = (0.08, 0, 1)", "valence_spin_splitting_meV": 0, "valence_spin_splitting_coefficient_α_eV_Å": 0.09, "conduction_spin_splitting_meV": 10}, "structure": {"cell": {"a": 5.627, "c": 10.281}, "sites": [["Cu", "2a", 0, 0, 0], ["Al", "2b", 0, 0, 0.5], ["Si", "2c", 0, 0.5, 0.25], ["Se", "8g", 0.2443, 0.2537, 0.367]], "relaxed_in": "r²SCAN", "starting_structure": "a calculated one, made by putting other elements into a structure from the Materials Project or the Crystallography Open Database and relaxing it with the learned potential PET-OMat"}, "ground_state": {"method": "r²SCAN", "program": "dft", "energy_above_hull_meV_per_atom": 9, "magnetic_order": "none"}, "notes_on_the_results": {"notes": ["Without the coupling, neither edge is a threefold level that lies clear of the other bands, so no split-off energy is given.", "Spins at the valence edge: the band's two branches lie within 1 meV of each other. Near Γ they part by 2αk, with a linear coefficient α of 0.09 eV Å across [0 0 1] and next to nothing along it. The two branches carry next to no spin.", "Spins at the conduction edge: the band's two branches lie 9.6 meV apart. The edge lies 0.093 Å⁻¹ from the zone-boundary point k = (0, 0, 1), where time reversal makes them meet, and 14 meV lower than the band there. That is more than the splitting, so the edge has been moved by something else, and no linear coefficient describes it. Close to that point the band's branches part by 2αk, with α of 0.09 eV Å across [0 0 1] and next to nothing along it, which doesn't count as the edge's."]}, "run_times": {"this_property": ["r²SCAN+SOC single point with band energies (7 atoms, 4×4×4 k-mesh, with a search for the band edges over many further k-points): 12 s on 16 vCPUs (AMD EPYC)."]}}